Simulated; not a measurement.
{"formula": "AlTaO4", "space_group": "I4_1md", "property": "point defect", "of": {"defect": "Ta vacancy"}, "method": {"name": "HSE06 supercell at one k-point, with the atoms held where r²SCAN left them after a search in PBEsol, and corrected for its size", "program": "VASP 6.6.1, with our DFT code for the band gap and the permittivities, and pydefect 0.10.1 for the correction"}, "notes": ["Charges from +3 to −5 were calculated, in a supercell of 96 atoms whose images lie 10.9 Å apart. There, at one mean-value k-point, away from Γ, VASP relaxed 60 defect structures with PBEsol, and then, with r²SCAN, the best at each charge that the defect held. A relaxation stops, often at its first step in the second functional, once it is predicted to gain under 4 meV more in the first or 8 meV in the second, and that gain is counted. One that runs out of steps may have up to 50 meV left. The size correction (after Kumagai and Oba) uses a static permittivity of 18 to 35 by axis.", "The remaining notes are on the crystal's structure and ground state.", "In a wide-gap oxide of Ti, V, Nb, Ta, Mo or W, the gap in r²SCAN is typically 0 to 15% below the measured edge of absorption, by our tests."], "caution": "Some of these results are doubtful; see the notes after them.", "values": {"stable_charges": null, "transition_levels": null}, "structure": {"cell": {"a": 6.468, "c": 5.914}, "sites": [["Al", "4a", 0, 0, 0], ["Ta", "4a", 0, 0, 0.4895], ["O", "8b", 0, 0.1941, 0.7623], ["O", "8b", 0, 0.1997, 0.2486]], "relaxed_in": "r²SCAN", "starting_structure": "a calculated one from the Alexandria database"}, "ground_state": {"method": "r²SCAN", "program": "our DFT code", "energy_above_hull_meV_per_atom": 42, "magnetic_order": "none"}, "notes_on_the_results": {"notes": ["VASP then ran HSE06 on nine of the defect's structures and on the perfect cell, with the atoms held. Those are the states that were stable in r²SCAN or might become so, and the hybrid hasn't tested any other charge. The valence-band top is the perfect cell's highest level, moved by r²SCAN's step from its k-point to the true top, and the gap of 4.3 eV is HSE06's by our DFT code. These values leave out spin–orbit coupling, which narrows the ground state's gap by 0.03 eV.", "Its levels in HSE06 aren't settled, since not every run finished soundly.", "Counting from the valence-band top, the study from r²SCAN's energies, in the same gap, has (+1/0) at 0.31 eV; (0/−1) at 1.28 eV; (−1/−2) at 1.56 eV; (−2/−3) at 1.84 eV; (−3/−4) at 2.29 eV; (−4/−5) at 2.58 eV.", "These further numbers aren't settled. By HSE06's own states, at +2, 0, −1, −2, −3, −4 and −5, (+2/0) lies 0.05 eV above the valence-band top, (0/−1) lies 1.25 eV above the valence-band top, (−1/−2) lies 1.60 eV above the valence-band top, (−2/−3) lies 2.06 eV above the valence-band top and (−3/−5) lies 1.83 eV below the conduction-band bottom.", "The remaining notes are on the crystal's structure and ground state.", "The crystal lies 42 meV per atom above another structure of this formula, a measured one (COD 9004254) in space group Pbcn."], "on_the_method": {"known_error": "This sort of defect wasn't checked systematically, but donors' levels deeper than 0.1 eV were 0.3 eV from measured ones on average, and anion vacancies' 0.5 eV."}}, "run_times": {"this_property": ["Our DFT code, r²SCAN single point (12 atoms, 72 k-points): 15 s on 4 vCPUs (Intel Xeon).", "Our DFT code, HSE06 single point (12 atoms, 45 k-points): 11 s on 16 vCPUs (AMD EPYC).", "Our DFT code, r²SCAN single point with band energies (12 atoms, 192 k-points, bands at 4 k-points): 7 s on 4 vCPUs (Intel Xeon).", "Our DFT code, r²SCAN DFPT Γ-point phonons, permittivity and Born charges with their ground state (12 atoms, 72 k-points, further k-points of its own for the field's response): 22 s on 16 vCPUs (AMD EPYC).", "pydefect, finite-size charge corrections, 75 runs: 2 to 5 s each on 4 vCPUs, summing to 3.6 min.", "Its runs, timed or not, include those on the perfect crystal, and the semilocal search for the defect's structures."]}}